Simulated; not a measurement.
{"formula": "SrBiO3", "space_group": "C2/c", "property": "point defect", "of": {"defect": "O vacancy", "site": ["O", "8f", 0.1759, 0.027, 0.3736]}, "method": {"name": "r²SCAN supercell at one k-point, searched from several starting structures in PBEsol, corrected for its size, and set against HSE06's band edges", "program": "VASP 6.6.1, with our DFT code for the band edges and the permittivity, and pydefect 0.10.1 for the correction", "known_error": "Seven anion vacancies' levels were 0.6 eV from measured ones on average; formation energies were 0.5 eV off for Schottky and Frenkel pairs, nearly all in halides, and a like calculation of neutral oxygen vacancies was 0.8 eV off."}, "caution": "Some of these results are doubtful; see the notes after them.", "structure": {"cell": {"a": 10.582, "b": 6.047, "c": 10.328, "beta": 109.21}, "sites": [["Sr", "8f", 0.1371, 0.2038, 0.6311], ["Bi", "4c", 0.25, 0.25, 0], ["Bi", "4e", 0, 0.276, 0.25], ["O", "8f", 0.0786, 0.2313, 0.0647], ["O", "8f", 0.1523, 0.4587, 0.8309], ["O", "8f", 0.1759, 0.027, 0.3736]], "relaxed_in": "r²SCAN", "starting_structure": "a calculated one from the Alexandria database"}, "values": {"host_band_gap_eV": 1.38, "stable_charges": [2, 0, -2], "further_charges_may_be_stable": true, "transition_levels": [{"charges": "+2/0", "above_valence_band_eV": null, "below_conduction_band_eV": null}, {"charges": "0/-2", "above_valence_band_eV": 1.17, "below_conduction_band_eV": 0.22}], "formation_energy_with_fermi_level_at_valence_band_top_eV": {"+2": null, "0": 1.26, "-1": 2.52, "-2": 3.59}, "formation_energy_with_fermi_level_in_mid_gap_eV": 1.26, "growth_for_these_energies": {"chemical_potentials_from_elements_at_0_K_eV": {"O": -0.7}, "in_equilibrium_with": ["the phases into which the crystal would decompose, in its place", "solid Sr₄Bi₂O₉ (structure by analogy)", "solid SrBi₂O₄ from the Materials Project", "solid Sr₂Bi₂O₇ (structure by analogy)"]}}, "ground_state": {"method": "r²SCAN", "program": "our DFT code", "energy_above_hull_meV_per_atom": 14, "magnetic_order": "none"}, "notes_on_the_results": {"notes": ["Charges from +2 to −2 were calculated, in a supercell of 60 atoms whose images lie 10.3 Å apart. There, at one mean-value k-point, away from Γ, VASP relaxed 14 defect structures with PBEsol, and then, with r²SCAN, the best at each charge that the defect held. A relaxation stops, often at its first step in the second functional, once it is predicted to gain under 4 meV more in the first or 8 meV in the second, and that gain is counted. One that runs out of steps may have up to 50 meV left. The size correction (after Kumagai and Oba) uses a static permittivity of 23 to 31 by axis. Of three sites it is on the one that is lowest at a charge of 0, by 0.03 and 0.11 eV in PBEsol. Its other charges were started only there, and on another site its levels may differ.", "Aligned by the mean electrostatic potential, HSE06's valence-band top lies 0.37 eV below r²SCAN's, and its conduction-band bottom 0.12 eV above r²SCAN's, whose gap is 0.89 eV with the supercell's settings. These values leave out spin–orbit coupling, which narrows the ground state's gap by 0.07 eV. Unless it is said below, a deep level stays put while those edges move, so its depth changes by that edge's shift.", "The level (0/−2) takes more than one electron at once, but there the charge −1 lies 0.10 eV higher, so near that a negative U isn't shown. At a charge of +2 the hole has a wide orbital made of the band's own states, so that hole's energy is counted from the valence-band top, and moves with it from r²SCAN to HSE06. It isn't clear whether one of its orbitals shifts with a band edge from r²SCAN to HSE06, which leaves its donor level (between 0.67 and 1.05 eV below the conduction-band bottom) unsettled.", "At a charge of 0, its 2 nearest Bi (at first 2.11 to 2.41 Å away) move about 0.1 Å inwards. At a charge of +2, its 2 nearest Bi (at first 2.11 to 2.41 Å away) move about 0.1 Å inwards. At a charge of −2, its 2 nearest Bi (at first 2.11 to 2.41 Å away) move about 0.15 Å inwards.", "By these energies the crystal can't form from O₂ at 1000 K and 1 bar (−1.10 eV for O), so, of the growths that its competing phases allow, the one that needs the least of that gas is taken, whether or not it is the best. These energies put the crystal 11 meV per atom above its competing phases of other formulas, which is within the functional's error, so it is taken as level with them, which narrows the chemical potentials' range or fixes them.", "At a charge of −2 the defect can capture a hole from the valence-band top, which frees 1.07 eV. Its luminescence isn't settled, since with the atoms held the charge of −1 didn't stay on the defect, so these numbers are only for information. The atoms then move, by 2.0 amu^½ Å in mass-weighted distance, and give 0.35 eV to phonons, so the emission peaks at 0.71 eV. Of that relaxation, 0.07 eV is the correction for the cell's size, mostly for the ions' polarisation beyond it. The motion and its forces are only those within the cell. By the forces that set off that motion, the phonons' mean energy is 51 meV, and so the Huang–Rhys factor is 6.9. That makes the band 0.32 eV wide at half its height in the cold, and 0.36 eV at 300 K. The two states' parabolas cross 0.36 eV up, which is the classical barrier to capture without light. Any error in HSE06's gap passes into these energies. This capture is at the level (−1/−2), 1.07 eV above the valence-band top and 0.32 eV below the conduction-band bottom. That isn't among the levels above, since the state at a charge of −1 misses being stable by 0.10 eV where it comes nearest. In that state, with one unpaired electron and 57% of the atoms' spin on four O and one Bi, its 2 nearest Bi (at first 2.11 to 2.41 Å away) move about 0.15 Å inwards.", "That near the conduction-band bottom, and at so high a charge, (0/−2) may not lie in the gap at all, given the error of the correction for the cell's size.", "A separate search, for the crystal's doping limits, found this defect lower, with a formation energy at the valence-band top of −1.86 eV at a charge of +4, −0.97 eV at +3, 3.31 eV at −2 and 6.06 eV at −4, though perhaps on another site. So a stable charge or a level may be missing or wrong here.", "These numbers aren't settled, and are only for information. With the Fermi level at the valence-band top, the formation energy came out at 0.58 eV at a charge of +2. Counted from the valence-band top, the runs put the level (+2/0) at 0.34 eV.", "The remaining notes are on the crystal's structure and ground state.", "The crystal lies 14 meV per atom above another structure of this formula, a measured one (COD 1008815) in space group P2_1/c.", "At its size, the gap in r²SCAN is typically 20 to 40% too narrow, by our tests, and can be under half the real one."]}, "run_times": {"this_property": ["Our DFT code, r²SCAN single point (20 atoms, 32 k-points): 10 s on 4 vCPUs (AMD EPYC).", "Our DFT code, HSE06 single point with band energies (20 atoms, 64 k-points, bands at 2 k-points): 3.6 min on 16 vCPUs (Intel Xeon).", "Our DFT code, r²SCAN single point with band energies (20 atoms, 64 k-points, bands at 4 k-points): 13 s on 4 vCPUs (AMD EPYC).", "Our DFT code, r²SCAN DFPT Γ-point phonons, permittivity and Born charges with their ground state (20 atoms, 72 k-points, further k-points of its own for the field's response): 2.0 min on 16 vCPUs (AMD EPYC).", "pydefect, finite-size charge corrections, 15 runs: 2 to 3 s each on 4 vCPUs (AMD EPYC), summing to 37 s.", "Its runs, timed or not, include those on the perfect crystal, and any on an element, but not those behind its hull of competing phases."]}}